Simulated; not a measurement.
{"formula": "CsInP2O7", "space_group": "P2_1/c", "property": "orbital make-up of the electronic states", "method": {"name": "r²SCAN, with Löwdin's projections of the states", "program": "our DFT code", "known_error": "In our tests on 61 crystals, our DFT code and VASP agreed within 0.05 eV on a centre and 1 point on a share nine times in ten, but another choice of orbitals often changes a share by 10 to 60% of itself, and typically moves a centre by 0.1 eV, or by 0.3 for an early metal's d and 0.7 for a metal's p."}, "notes": ["Our DFT code projects the states on free atoms' orbitals, made orthogonal by Löwdin's method, and our own script averages over energy, so counts and shares are approximate.", "A shell's centre is the mean energy of the middle 80% of its filled states, over all its element's atoms, and its marks are the means around their 10% and 90% points. Its count includes its share of the bonds, so a formally empty shell has one too.", "What a shell has below the lowest energy that is counted, as in the 2s bands of N, O and F, is left out, so its count can be short.", "Energies are from the valence-band top, and states are counted down to −12 eV, or −17 for Cs 5p and In 5s. A shell may have gaps between its marks, so its centre is a mean and needn't be a level. Weight in a distant band can pull a mark far out, and the centre too.", "The shares of the highest filled and the lowest empty state are means over any states that are degenerate with them. Those within 0.3 eV can differ, since a flatter band nearby can outweigh that state.", "The empty d shell of Cs isn't projected on, so the other atoms' shares take in part of that weight.", "These states are calculated without spin–orbit coupling, which would split Cs 5p and In 5p.", "The remaining notes are on the crystal's structure and ground state.", "The gap in r²SCAN is typically 20 to 30% too narrow, by our tests."], "caution": "Some of these results are doubtful; see the notes after them.", "structure": {"cell": {"a": 7.756, "b": 10.424, "c": 8.648, "beta": 104.6}, "sites": [["Cs", "4e", 0.1944, 0.1968, 0.0443], ["In", "4e", 0.2382, 0.6012, 0.2577], ["P", "4e", 0.1327, 0.593, 0.8299], ["P", "4e", 0.4274, 0.6291, 0.6834], ["O", "4e", 0.0021, 0.0028, 0.2303], ["O", "4e", 0.0852, 0.7283, 0.7657], ["O", "4e", 0.1512, 0.5811, 0.006], ["O", "4e", 0.3193, 0.6009, 0.5156], ["O", "4e", 0.3249, 0.5575, 0.8007], ["O", "4e", 0.3861, 0.0724, 0.7741], ["O", "4e", 0.4419, 0.7291, 0.2272]], "relaxed_in": "r²SCAN", "starting_structure": "a measured one from the Crystallography Open Database"}, "values": {"filled_shells": {"Cs 5p": {"electrons_per_atom": 6.0, "centre_eV": -5.67, "lower_mark_eV": -6.0, "upper_mark_eV": -4.3}, "In 5s": {"electrons_per_atom": 0.5, "centre_eV": -6.6, "lower_mark_eV": -8.4, "upper_mark_eV": -2.9}, "In 5p": {"electrons_per_atom": 0.8, "centre_eV": -4.87, "lower_mark_eV": -7.0, "upper_mark_eV": -1.9}, "P 3p": {"electrons_per_atom": 1.1, "centre_eV": -5.03, "lower_mark_eV": -8.4, "upper_mark_eV": -2.2}, "O 2p": {"electrons_per_atom": 5.0, "centre_eV": -2.6, "lower_mark_eV": -6.5, "upper_mark_eV": -0.5}}, "shares_within_0.3_eV_of_the_valence_band_top_percent": {"O 2p": 98, "the rest": 2}, "shares_within_0.3_eV_of_the_conduction_band_bottom_percent": {"In 5s": 35, "O 2p": 7, "P 3p": 1, "In 5p": 1, "the rest": 57}, "shares_of_the_highest_filled_state_percent": {"O 2p": 98, "the rest": 2}, "shares_of_the_lowest_empty_state_percent": {"In 5s": 33, "O 2p": 5, "P 3p": 1, "the rest": 61}}, "ground_state": {"method": "r²SCAN", "program": "our DFT code", "energy_above_hull_meV_per_atom": 0, "magnetic_order": "none"}, "notes_on_the_results": {"notes": ["The highest energy at which Cs 5p holds most of the states is −5.51 eV, with no empty range between that and the next filled states.", "The rest of the states lies in shells that aren't named, such as most elements' outer s, or in no orbital, as between the atoms. At the conduction-band bottom it is so large that the named shells are a poor description. Most metals' empty p shells aren't projected on, so their neighbours' counts and shares take in part of that weight."]}, "run_times": {"this_property": ["Our DFT code, r²SCAN single point with density of states (44 atoms, 36 k-points, 336-point k-mesh for the density of states): 2.2 min on 16 vCPUs (AMD EPYC)."]}}